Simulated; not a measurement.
{"formula": "Ca2LaZn2Ga2", "space_group": "R-3m", "property": "electric field gradients and quadrupole couplings", "method": {"name": "r²SCAN", "program": "dft", "known_error": "In our tests on 74 crystals, 83 quadrupole couplings of various elements lay typically 10% from the measured ones, and within 25% four times in five, though small ones can be far off."}, "notes": ["The gradients are for atoms at rest. Vzz is the tensor's principal value of largest size. A coupling is the size of eQVzz/h, for the isotope's tabulated quadrupole moment Q (Stone, IAEA, INDC(NDS)-0833, 2021)."], "caution": "Some of these results are doubtful; see the notes after them.", "values": {"sites": {"Ca": {"Vzz_1e21_V_per_m2": 1.43, "asymmetry": 0.0, "isotope": "43Ca", "quadrupole_coupling_size_MHz": 1.41, "highest_NQR_line_MHz": 0.303}, "La": {"Vzz_1e21_V_per_m2": 1.41, "asymmetry": 0.0, "isotope": "139La", "quadrupole_coupling_size_MHz": 7.05, "highest_NQR_line_MHz": 1.51}, "Zn": {"Vzz_1e21_V_per_m2": 8.3, "asymmetry": 0.0, "isotope": "67Zn", "quadrupole_coupling_size_MHz": 24.5, "highest_NQR_line_MHz": 7.34}, "Ga": {"Vzz_1e21_V_per_m2": 5.39, "asymmetry": 0.0, "Vzz_axis": "along c", "isotope": "69Ga", "quadrupole_coupling_size_MHz": 22.3, "highest_NQR_line_MHz": 11.1}}}, "structure": {"cell": {"a": 4.424, "c": 32.411}, "sites": [["Ca", "6c", 0, 0, 0.1196], ["La", "3a", 0, 0, 0], ["Zn", "6c", 0, 0, 0.3961], ["Ga", "6c", 0, 0, 0.2699]], "relaxed_in": "r²SCAN", "starting_structure": "a calculated one from the Alexandria database"}, "ground_state": {"method": "r²SCAN", "program": "dft", "energy_above_hull_meV_per_atom": 22, "magnetic_order": "none"}, "notes_on_the_results": {"notes": ["By Löwdin's projections, Ga's p orbital along the axis of Vzz holds 1.05 electrons, and the two across it 1.06 each on average. These counts move charge from anions to cations, so they compare only between sites with like neighbours, and to about 0.03 electron. In our tests an imbalance of under 0.2 electron followed the gradient poorly.", "At Ca, La and Zn, a coarser mesh of k-points may change the gradient by up to a quarter, or by 0.04 × 10²¹ V/m² where it is small."]}, "run_times": {"this_property": ["r²SCAN single point with electric field gradients (7 atoms, 2,700 k-points): 17 s on 16 vCPUs (AMD EPYC).", "r²SCAN single point with electric field gradients (7 atoms, 1,058 k-points): 31 s on 4 vCPUs (AMD EPYC).", "r²SCAN single point (7 atoms, 578 k-points): 26 s on 4 vCPUs (AMD EPYC).", "Together these used 8.3 vCPU-minutes."]}}